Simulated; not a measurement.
{"material": "amorphous Mg₀.₆Sc₀.₄O₁.₂ on GaN", "family": "amorphous insulators on GaN and silicon carbide", "design": {"channel": "GaN", "host": "Mg", "guest": "Sc", "share": 0.4, "nitrogen": 0}, "what": "one cell of amorphous Mg₀.₆Sc₀.₄O₁.₂", "formula": "Mg33Sc22O66", "method": "Quenched from the melt with the learned potential PET-MAD, which also gave the vibrations, and relaxed with its cell in r²SCAN (our DFT code). The gap with vibrations is from one snapshot, so its difference from the gap at rest is noisy. A gap is at Γ. It passes over one filled level for every 20 anions, and up to as many empty ones that are spread over fewer than ten atoms. The optical permittivity is from r²SCAN in VASP.", "check_against_measurements": {"summary": "Barriers for holes were compared with 18 photoemission values from three groups, mostly of simple oxides on GaN. A change of insulator within one group's values was 0.63 eV off, against 1.03 eV for predicting no change, but among the metal oxides alone it was hardly better than predicting no change. Barriers for electrons failed the same check (1.6 eV off, no better than no change), and oxynitrides, the interface's own dipole and the other properties are unchecked.", "properties": {"barrier for holes": {"bar": "missed, with an error in a change of 0.63 eV, where 0.5 was allowed and predicting no change gives 1.03", "least_change_taken_as_resolved": "0.65 eV"}}, "failed": {"barrier for electrons": "an error in a change of 1.63 eV, against a bar of 0.50 and 1.60 for predicting no change"}}, "known_limit": "Against 12 measured cases on GaN and SiC, ten of this method's conduction edges were within about 0.8 eV, as often high as low. MgO's was about 3 eV too low, and that of an oxide of Al and Ti 1.5 eV too high. So a change in the barrier for electrons between insulators was no better than predicting none.", "caveats": ["By our own rule, a cell is partly crystallised if its cations' strongest Bragg peak is over half a perfect crystal's. Glassy ones have 0.15 to 0.4 of it, and some lie between.", "The hybrid's gaps of these glasses can miss those of real films by about 2 eV either way. Silica's is 9.9 eV against a measured 8.9 (Afanas'ev and Stesmans, 2000), and MgO's barriers on GaN are 2.3 eV for holes and 0.1 for electrons, against a measured 1.2 and 2.8 (Supardan and colleagues, 2019)."], "quench_ps": 13.8, "partly_crystallised": false, "density_g_cm3": 3.253, "optical_permittivity_zz": 3.491, "gap_ev": {"r2scan": 4.101, "hse06": 5.104, "dielectric_dependent_pbe0": 6.183, "dielectric_dependent_pbe0_with_vibrations": 5.903}, "cations": {"Mg": {"anions_around": 4.727, "median_bond_angstrom": 2.034}, "Sc": {"anions_around": 5.591, "median_bond_angstrom": 2.1}}, "largest_force_left_ev_angstrom": 0.036, "structure_from_learned_potential": {"lattice_angstrom": [[11.341, 0.0, 0.0], [0.0, 11.341, 0.0], [0.0, 0.0, 11.341]], "sites_fractional": [["Mg", 0.7217, 0.5665, 0.5429], ["Mg", 0.5698, 0.411, 0.9834], ["O", 0.361, 0.8221, 0.618], ["Mg", 0.3808, 0.2207, 0.4498], ["O", 0.0818, 0.2282, 0.7067], ["O", 0.8101, 0.2768, 0.6519], ["O", 0.8928, 0.5868, 0.6122], ["Sc", 0.4556, 0.4587, 0.3375], ["Sc", 0.879, 0.7688, 0.3448], ["O", 0.8343, 0.0786, 0.1308], ["Mg", 0.5677, 0.114, 0.9563], ["O", 0.7403, 0.7265, 0.4475], ["Mg", 0.2518, 0.5981, 0.7033], ["O", 0.4035, 0.4425, 0.1543], ["O", 0.0463, 0.7986, 0.9917], ["O", 0.4341, 0.0602, 0.3525], ["Mg", 0.8452, 0.0831, 0.2995], ["Sc", 0.3893, 0.9436, 0.4923], ["O", 0.3808, 0.404, 0.4854], ["Sc", 0.2626, 0.1184, 0.9373], ["O", 0.956, 0.4101, 0.7877], ["O", 0.6497, 0.5082, 0.6884], ["O", 0.2067, 0.2231, 0.4754], ["O", 0.3051, 0.1675, 0.1136], ["Sc", 0.1577, 0.9202, 0.092], ["Sc", 0.9167, 0.2129, 0.7728], ["O", 0.4166, 0.4441, 0.9087], ["O", 0.6332, 0.1285, 0.5121], ["Mg", 0.6795, 0.3428, 0.7396], ["O", 0.119, 0.7864, 0.2188], ["O", 0.5509, 0.766, 0.1815], ["Mg", 0.2825, 0.762, 0.2757], ["Mg", 0.5421, 0.7738, 0.7069], ["Sc", 0.4892, 0.6071, 0.128], ["O", 0.7143, 0.7578, 0.7704], ["Mg", 0.8669, 0.7614, 0.6137], ["O", 0.4834, 0.2831, 0.318], ["O", 0.6794, 0.9914, 0.3091], ["Mg", 0.7356, 0.932, 0.1217], ["Mg", 0.3824, 0.3121, 0.8093], ["O", 0.8088, 0.9289, 0.5971], ["O", 0.2472, 0.8645, 0.4171], ["O", 0.0029, 0.7616, 0.4808], ["Mg", 0.4439, 0.6179, 0.8808], ["O", 0.5178, 0.3029, 0.6927], ["Mg", 0.9397, 0.0068, 0.5204], ["O", 0.2922, 0.9315, 0.9676], ["Mg", 0.5198, 0.9288, 0.2547], ["O", 0.8826, 0.2367, 0.9473], ["O", 0.7865, 0.9256, 0.948], ["O", 0.7376, 0.2472, 0.2937], ["O", 0.2126, 0.032, 0.7799], ["Sc", 0.1338, 0.3752, 0.7956], ["Mg", 0.9686, 0.5924, 0.7707], ["O", 0.3397, 0.6637, 0.0207], ["Mg", 0.3084, 0.0519, 0.2417], ["O", 0.4226, 0.1411, 0.8538], ["O", 0.8503, 0.4069, 0.134], ["O", 0.5838, 0.5915, 0.9821], ["Mg", 0.6998, 0.5864, 0.8407], ["Mg", 0.5943, 0.1516, 0.3376], ["Mg", 0.2813, 0.4459, 0.0271], ["Mg", 0.162, 0.7978, 0.558], ["O", 0.3716, 0.0958, 0.5905], ["Sc", 0.175, 0.6805, 0.9435], ["Mg", 0.4413, 0.2695, 0.1516], ["O", 0.4668, 0.8054, 0.8615], ["O", 0.425, 0.6179, 0.7061], ["Sc", 0.4438, 0.8563, 0.0342], ["O", 0.1362, 0.5594, 0.8241], ["O", 0.521, 0.8446, 0.4233], ["O", 0.0733, 0.3013, 0.2397], ["O", 0.7121, 0.4089, 0.8921], ["O", 0.9184, 0.1608, 0.4458], ["O", 0.0492, 0.417, 0.497], ["O", 0.865, 0.5999, 0.9174], ["O", 0.5394, 0.5816, 0.4878], ["O", 0.6117, 0.5301, 0.2592], ["O", 0.9598, 0.5924, 0.2937], ["Sc", 0.8698, 0.4175, 0.953], ["Mg", 0.0161, 0.4483, 0.1954], ["O", 0.2219, 0.3021, 0.9266], ["Sc", 0.8656, 0.7755, 0.9199], ["Sc", 0.0634, 0.9251, 0.7781], ["Sc", 0.4836, 0.4693, 0.6266], ["O", 0.2759, 0.4092, 0.6961], ["O", 0.0902, 0.0647, 0.005], ["Sc", 0.5341, 0.1212, 0.6802], ["Sc", 0.7416, 0.954, 0.7689], ["O", 0.6635, 0.1094, 0.8056], ["O", 0.0907, 0.9649, 0.5976], ["O", 0.3932, 0.6384, 0.3201], ["O", 0.2072, 0.6239, 0.5402], ["O", 0.5751, 0.9404, 0.6522], ["Sc", 0.3312, 0.8934, 0.7847], ["O", 0.9236, 0.9384, 0.3595], ["Sc", 0.7557, 0.4246, 0.2877], ["Sc", 0.9993, 0.6861, 0.1417], ["Mg", 0.7672, 0.2361, 0.1087], ["Mg", 0.3762, 0.6743, 0.5037], ["O", 0.7792, 0.4231, 0.4598], ["O", 0.5907, 0.2547, 0.0596], ["Sc", 0.6667, 0.9478, 0.491], ["O", 0.3447, 0.8928, 0.1841], ["Mg", 0.0521, 0.2649, 0.4043], ["O", 0.9567, 0.7792, 0.7652], ["Mg", 0.033, 0.5884, 0.4702], ["Mg", 0.9116, 0.0635, 0.9798], ["Mg", 0.093, 0.909, 0.3457], ["Mg", 0.2162, 0.3986, 0.532], ["O", 0.1064, 0.5495, 0.0724], ["O", 0.8496, 0.7821, 0.1603], ["O", 0.923, 0.0345, 0.7958], ["O", 0.56, 0.9823, 0.0753], ["O", 0.1403, 0.0303, 0.236], ["Mg", 0.7698, 0.2436, 0.4861], ["Sc", 0.189, 0.1183, 0.6207], ["O", 0.1983, 0.7797, 0.7843], ["Mg", 0.9078, 0.4136, 0.5976], ["Mg", 0.1214, 0.1758, 0.1438], ["Sc", 0.5848, 0.6943, 0.3515]]}, "structure_after_r2scan": {"lattice_angstrom": [[11.28, -0.05, -0.086], [-0.05, 11.274, -0.057], [-0.086, -0.057, 11.428]], "sites_fractional": [["Mg", 0.722, 0.5671, 0.5436], ["Mg", 0.573, 0.4108, 0.9821], ["O", 0.3603, 0.8221, 0.6198], ["Mg", 0.3821, 0.2196, 0.4513], ["O", 0.0797, 0.2287, 0.7041], ["O", 0.8082, 0.2774, 0.651], ["O", 0.8955, 0.5874, 0.611], ["Sc", 0.4529, 0.4581, 0.3382], ["Sc", 0.8804, 0.7669, 0.3392], ["O", 0.8349, 0.0799, 0.131], ["Mg", 0.5677, 0.1133, 0.9571], ["O", 0.7439, 0.725, 0.4446], ["Mg", 0.2532, 0.6042, 0.7029], ["O", 0.3984, 0.4432, 0.1573], ["O", 0.045, 0.7962, 0.9914], ["O", 0.434, 0.0581, 0.356], ["Mg", 0.8443, 0.0826, 0.2988], ["Sc", 0.3907, 0.9434, 0.4944], ["O", 0.3823, 0.402, 0.4861], ["Sc", 0.2598, 0.1195, 0.9395], ["O", 0.956, 0.4104, 0.7886], ["O", 0.6514, 0.5108, 0.6882], ["O", 0.2071, 0.2215, 0.4767], ["O", 0.3047, 0.1662, 0.1138], ["Sc", 0.1557, 0.9198, 0.093], ["Sc", 0.9156, 0.2148, 0.7731], ["O", 0.417, 0.4433, 0.9128], ["O", 0.6306, 0.1296, 0.513], ["Mg", 0.6807, 0.3466, 0.7385], ["O", 0.116, 0.7841, 0.2172], ["O", 0.5501, 0.7645, 0.1854], ["Mg", 0.2816, 0.7607, 0.2732], ["Mg", 0.5398, 0.7737, 0.7108], ["Sc", 0.4905, 0.6047, 0.1294], ["O", 0.7109, 0.7597, 0.781], ["Mg", 0.8769, 0.7622, 0.6037], ["O", 0.4812, 0.2816, 0.3169], ["O", 0.6794, 0.9915, 0.3123], ["Mg", 0.736, 0.931, 0.1186], ["Mg", 0.3832, 0.3108, 0.811], ["O", 0.8111, 0.9278, 0.5959], ["O", 0.25, 0.8592, 0.4171], ["O", 0.0069, 0.7603, 0.4766], ["Mg", 0.4445, 0.6172, 0.8841], ["O", 0.5174, 0.3034, 0.6949], ["Mg", 0.9398, 0.008, 0.5174], ["O", 0.2873, 0.9274, 0.9673], ["Mg", 0.5195, 0.9265, 0.2566], ["O", 0.8853, 0.238, 0.9471], ["O", 0.7876, 0.9287, 0.9479], ["O", 0.7372, 0.248, 0.2937], ["O", 0.2104, 0.0345, 0.7808], ["Sc", 0.1351, 0.3764, 0.7932], ["Mg", 0.9672, 0.5928, 0.7709], ["O", 0.3395, 0.664, 0.0205], ["Mg", 0.3097, 0.0528, 0.2419], ["O", 0.4211, 0.1386, 0.8562], ["O", 0.8498, 0.4065, 0.1336], ["O", 0.586, 0.5928, 0.9852], ["Mg", 0.699, 0.5869, 0.8437], ["Mg", 0.5935, 0.1514, 0.3376], ["Mg", 0.2788, 0.4488, 0.0266], ["Mg", 0.1655, 0.797, 0.5576], ["O", 0.3722, 0.0951, 0.594], ["Sc", 0.1755, 0.6853, 0.9396], ["Mg", 0.4416, 0.2716, 0.1505], ["O", 0.4649, 0.8082, 0.8629], ["O", 0.4275, 0.6181, 0.7117], ["Sc", 0.4409, 0.8552, 0.0349], ["O", 0.138, 0.5611, 0.8218], ["O", 0.5205, 0.8426, 0.4255], ["O", 0.0736, 0.3008, 0.2427], ["O", 0.7135, 0.4099, 0.8915], ["O", 0.9169, 0.1616, 0.4459], ["O", 0.0497, 0.416, 0.4972], ["O", 0.8675, 0.601, 0.919], ["O", 0.538, 0.5828, 0.4889], ["O", 0.6109, 0.5282, 0.2611], ["O", 0.9583, 0.5903, 0.2903], ["Sc", 0.873, 0.4184, 0.9544], ["Mg", 0.0175, 0.4471, 0.1947], ["O", 0.2211, 0.3016, 0.9239], ["Sc", 0.8624, 0.777, 0.9153], ["Sc", 0.0614, 0.9274, 0.7735], ["Sc", 0.4821, 0.4708, 0.6283], ["O", 0.2784, 0.409, 0.6961], ["O", 0.089, 0.0645, 0.0072], ["Sc", 0.5369, 0.122, 0.6802], ["Sc", 0.7423, 0.9532, 0.7682], ["O", 0.6639, 0.1083, 0.808], ["O", 0.0908, 0.965, 0.5955], ["O", 0.3917, 0.6375, 0.3195], ["O", 0.2096, 0.621, 0.5391], ["O", 0.5771, 0.9394, 0.6515], ["Sc", 0.3307, 0.8973, 0.7855], ["O", 0.9247, 0.9377, 0.3581], ["Sc", 0.7583, 0.4265, 0.2881], ["Sc", 0.9958, 0.6828, 0.1348], ["Mg", 0.7674, 0.2372, 0.1105], ["Mg", 0.3756, 0.6772, 0.4981], ["O", 0.7794, 0.4243, 0.4593], ["O", 0.5909, 0.2563, 0.0599], ["Sc", 0.6669, 0.9478, 0.4918], ["O", 0.3431, 0.8925, 0.1838], ["Mg", 0.0524, 0.2638, 0.4049], ["O", 0.9545, 0.7802, 0.763], ["Mg", 0.0337, 0.5865, 0.4674], ["Mg", 0.9103, 0.0653, 0.9796], ["Mg", 0.0946, 0.9067, 0.346], ["Mg", 0.2179, 0.4, 0.5326], ["O", 0.104, 0.5455, 0.0686], ["O", 0.848, 0.7806, 0.1579], ["O", 0.922, 0.0353, 0.7947], ["O", 0.5596, 0.9819, 0.0769], ["O", 0.1407, 0.0297, 0.2382], ["Mg", 0.7688, 0.2446, 0.4851], ["Sc", 0.1893, 0.1197, 0.6213], ["O", 0.1965, 0.7811, 0.7798], ["Mg", 0.9091, 0.4132, 0.5962], ["Mg", 0.12, 0.1745, 0.1467], ["Sc", 0.5854, 0.693, 0.3532]]}, "run_times": ["r²SCAN and HSE06 on the channel's crystal in our DFT code (4 atoms): 11 s on 16 vCPUs (Intel Xeon).", "melt, quench and vibrations of the glass with PET-MAD, 6 runs (121 atoms): 1,260 to 1,463 s each on 4 vCPUs (Intel Xeon).", "r²SCAN relaxation of the glass in our DFT code, 6 runs (121 atoms): 121 to 938 s each on 16 vCPUs (AMD EPYC).", "levels of the glass in our DFT code, once with HSE06 and twice with dielectric-dependent PBE0, 6 runs (121 atoms): 305 to 726 s each on 16 vCPUs (AMD EPYC, Intel Xeon).", "melt and quench of the insulator on the channel with PET-MAD, 10 runs (298 atoms): 990 to 1,847 s each on 16 vCPUs (AMD EPYC, Intel Xeon).", "r²SCAN relaxation of the stack in our DFT code, 10 runs (388 atoms): 405 to 812 s each on 16 vCPUs (AMD EPYC, Intel Xeon)."]}